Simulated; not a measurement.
{"formula": "Cu7Ag", "space_group": "P-1", "property": "Bader charges", "method": {"name": "r²SCAN, with Bader's analysis of the density", "program": "our DFT code", "known_error": "In our tests on over 100 crystals, our DFT code's and VASP's mean charges of an element differed by 0.01 e in the median, and by about 0.3 e at most, in perchlorates, where our DFT code's match a calculation with all the electrons."}, "notes": ["A Bader charge is not an oxidation state: in a salt it's usually smaller, and in an alloy it also counts how the atoms share the space.", "Our own script averages the atoms' charges, and gives any maximum of the density on a bond between two like atoms of a non-metal or metalloid to those atoms.", "Electrons between the atoms, as in an electride, count as an atom's unless the density has a maximum there."], "structure": {"cell": {"a": 4.461, "b": 4.467, "c": 5.201, "alpha": 90.28, "beta": 106.65, "gamma": 99.87}, "sites": [["Cu", "1a", 0, 0, 0], ["Cu", "2i", -0.0003, 0.4983, 0.7599], ["Cu", "2i", 0.4892, 0.7496, 0.1175], ["Cu", "2i", 0.4976, 0.7355, 0.6314], ["Ag", "1b", 0, 0, 0.5]], "relaxed_in": "r²SCAN", "starting_structure": "a calculated one from the Open Quantum Materials Database"}, "values": {"mean_charges_e": {"Cu": 0.03, "Ag": -0.18}, "mean_basin_volumes_Å3": {"Cu": 11.8, "Ag": 15.2}}, "ground_state": {"method": "r²SCAN", "program": "our DFT code", "energy_above_hull_meV_per_atom": 61, "magnetic_order": "none"}, "notes_on_the_results": {"notes": ["The remaining notes are on the crystal's structure and ground state.", "Another structure of this formula, one from OQMD in space group Pmmm, lies 10 meV per atom below the crystal."]}, "run_times": {"this_property": ["Our DFT code, r²SCAN single point with Bader charges (8 atoms, 968 k-points): 34 s on 16 vCPUs (AMD EPYC)."]}}